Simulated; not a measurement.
{"property": "hyperfine couplings of a paramagnetic defect, as ESR and ENDOR would see them", "host": "germanium", "formula": "Ge", "defect": "Co on a site of Ge", "symbol": "Co_Ge", "charge": -1, "spin_S": "1", "method": "Every coupling is calculated by DFT, and not measured, in the plane-wave PAW program VASP 6.6.1 (a patched build), with the tensors as in Szász, Hornos, Marsman and Gali (Phys. Rev. B 88, 075202). Each is under its method's name: the screened hybrid HSE06; DD-PBE0, an unscreened hybrid with a share of 1/ε∞ = 0.065 of exact exchange (with ε∞ from HSE06 in our DFT code); the meta-GGA r²SCAN; or the GGA PBEsol. With less exact exchange a trapped carrier tends to spread further. The cell has 216 sites, on the measured lattice (at 298 K, doi:10.1107/S0021889875010965), with one mean-value k-point, a cutoff of 400 eV and the PAW files Co_pv and Ge_GW. The starting structure and the spin came from an earlier search over sites, shapes and spins, in r²SCAN and HSE06 in our DFT code. HSE06 relaxed it at that spin, aiming at forces under 0.05 eV/Å. Each method was then made self-consistent at that one structure and spin, from HSE06's orbitals. To show the one k-point's error, which is probably smaller in the hybrids, PBEsol was also run on a 2×2×2 Monkhorst–Pack mesh. The contact term includes VASP's perturbative term for the core's polarisation at Co, which VASP finds with a GGA's potential in every method. It leaves out the frozen core's polarisation at Ge. No quadrupole coupling is given for Ge, as the field gradient there depends too much on the PAW file or on spin–orbit coupling. No zero-field splitting is given, since this method can't give one for spins on heavier atoms or on separate anions. The calculation is scalar-relativistic, with no spin–orbit coupling, and so has no g shift and no orbital term. It has no vibrations either. Nuclear spins, moments and abundances are from EasySpin's table, after Stone (IAEA INDC(NDS)-0658 and 0650).", "lab_check": "For transition-metal guests' own nuclei, the method missed its check against 28 measured couplings: HSE06's median error in a coupling's size was 39%, with 8 within 30%. DD-PBE0's was 39%, r²SCAN's 51% and PBEsol's 48%. Even the 16 d³ and d⁵ ions of V to Fe, which have little orbital moment, were all too small in size in HSE06, by 30 to 57%. The 5 d⁷ and d⁸ ions of Co, Ni and Cu, whose orbital term is left out, were all too large, by 15 to 216%. For nuclei other than transition-metal guests' own, the method passed its check against 73 measured couplings of 45 centres: HSE06's median error in a coupling's size was 7%, with 65 within 30%. DD-PBE0's was 7%, r²SCAN's 10% and PBEsol's 19%. HSE06's median error in 16 measured quadrupole couplings' sizes was 8%, and 58 of 71 centres had the point group of their source's model. Signs weren't checked, and many of the measured values were read from abstracts or from others' tables. Another 8 measured centres have no finished calculation.", "known_error": "In tests in HSE06 on a few centres, the largest coupling of the atom with the most spin changed by up to 7% in a cell twice as large (5 centres, in SiC, AlN, Si₃N₄ and HfO₂), by up to 3% with a higher cutoff and finer grids (9 centres), and by under 1% when relaxed further (10). In the first two of those tests, weaker couplings changed by up to 11% and 6%. All of those were at the Γ point. For five more centres in smaller cells of InGaZnO₄, In₂O₃ and ZnO, three of them at a mean-value point, the higher cutoff and finer grids changed none by over 4%. In narrower gaps the spin reaches further, and the errors are larger: for Se⁺ in Si, in PBEsol, 512 sites on a mesh changed the nearest Si's coupling by about 20%, and a weaker one by over a factor of two. Each PAW file was tested on a few small radicals or free ions, against all-electron X2C in PySCF in the same functional, with the coupling's operator by our own code. Each isotope below has VASP's error in a for the worst test with s-like spin, and for the worst with pure p or d spin, whose a comes from polarisation alone, where there was such a test. Those errors are percentages of the all-electron HSE06 value, and a positive one lies on the side away from zero. With p or d spin, much of r²SCAN's and PBEsol's difference from HSE06 in a is this error in the core's treatment, so b and the atoms' spins compare the functionals more fairly. The field gradients weren't tested in that way. Quadrupole couplings of B, Zn, Ga, Ge and In may be somewhat off. Searching 47 defects again, with three times the random moves, found a state that was over 0.1 eV lower at 5 of their 154 stable charges (3%), all in oxides.", "definitions": "Couplings are for H = S·A·I, with the state's whole spin S, and include the sign of the isotope's magnetic moment. The isotropic part a is the contact term. The axial part b is half of the dipolar principal value of largest size, so an axial tensor has a + 2b along its axis and a − b across it. At g = 2, 28.0 MHz splits a line by 1 mT. Vzz is the electric field gradient's principal value of largest size, and η is |Vxx − Vyy|/|Vzz|. In the methods other than HSE06, b and Vzz are from the principal values whose axes lie nearest to HSE06's. An atom's spin is the net spin, in electrons, of all the space that is nearer to it than to any other atom, so a vacancy's is shared among its neighbours. The parts by angular momentum are those within its PAW sphere, which misses much of a diffuse orbital and can take in some of a neighbour's. Places are in Å from the defect's middle. They and the axes are in the Cartesian frame of the primitive cell below. A small v is a vacancy.", "notes": ["In DD-PBE0 and PBEsol the spin has clearly less symmetry than the point group given, so the values there are means over unlike nuclei or directions.", "In PBEsol the largest coupling of the atom with the most spin differs between the one k-point and the mesh by 27% of the larger, so the other methods' values may be rough too.", "Spin lies in the d shell of Co. Except in high-spin d⁵ and octahedral d³, the missing orbital term can change its couplings by up to a factor of three, or even their sign."], "structure_in_HSE06": {"in_words": "One Co lies on a 4-fold site of Ge, with 4 Ge at 2.36 to 2.39 Å.", "atoms_as_element_x_y_z_spin": ["Co 0.00 0.00 0.00 2.29", "Ge 1.41 -1.35 -1.31 0.00", "Ge -1.36 1.41 -1.31 0.00", "Ge -1.36 -1.36 1.37 0.00", "Ge 1.39 1.39 1.35 -0.14"]}, "spin_on_all_atoms_by_element": {"HSE06": {"Co": 2.29, "Ge": -0.29}, "DD-PBE0": {"Co": 1.71, "Ge": 0.29}, "r²SCAN": {"Co": 1.89, "Ge": 0.11}, "PBEsol": {"Co": 1.37, "Ge": 0.63}, "PBEsol on the mesh": {"Co": 1.39, "Ge": 0.61}}, "isotopes": {"⁵⁹Co": {"I": "7/2", "γ/2π_MHz/T": 10.077, "Q_barn": 0.42, "natural_abundance_percent": 100.0, "tests_on_radicals": {"with pure d spin": {"all_electron_a_in_HSE06_MHz": -307, "VASP's_error_percent": {"HSE06": 6, "r²SCAN": 34, "PBEsol": 7}}}}, "⁷³Ge": {"I": "9/2", "γ/2π_MHz/T": -1.49, "Q_barn": -0.19, "natural_abundance_percent": 7.73, "tests_on_radicals": {"with s-like spin": {"all_electron_a_in_HSE06_MHz": -209, "VASP's_error_percent": {"HSE06": 1, "r²SCAN": -2, "PBEsol": 1}}, "with pure p spin": {"all_electron_a_in_HSE06_MHz": -60.2, "VASP's_error_percent": {"HSE06": -3, "r²SCAN": -14, "PBEsol": 0}}, "VASP's_error_in_b_in_HSE06_percent": 1}}}, "about_the_shells": "No symmetry was imposed on the runs. The approximate point group has those of the crystal's operations that keep the nearby atoms within 0.07 Å (0.2 Å in a flexible network, if its bonds match), and the main spins and their couplings within 15%, in HSE06 or on a mesh if one was run. Spins and tensors are averaged over it, since the supercell and its k-point often have less symmetry than the defect. Where they split like nuclei by more than that, the group found is too low. A shell is the nuclei of one element that lie about as far from the defect's middle and whose principal values match within about 5% of the largest, by symmetry or by chance. Its values are their mean, and its place, neighbours and axis are those of one of them. Only the defect's own atoms, those with the most spin and the most strongly coupled are given, and none that lies nearly as close to the defect's image in the next cell. The values are for one frozen structure, whose spin can be gathered on fewer atoms than ESR finds. A real centre that hops or tunnels between like distortions shows their average, and one on another of the host's sites may differ.", "approximate_point_group": "C3v", "shells": [{"nucleus": "⁵⁹Co", "count": 1, "role": "the defect's own and the one with the most spin in HSE06", "caution": "Some of these results are doubtful; see the notes after them.", "place_Å": "0.00 0.00 0.00", "neighbours": "4 Ge at 2.36 to 2.39 Å", "spin_on_each_atom": {"HSE06": 2.286, "DD-PBE0": 1.714, "r²SCAN": 1.894, "PBEsol": 1.367, "PBEsol on the mesh": 1.386}, "spin_in_its_sphere_in_HSE06": {"s": 0.017, "p": 0.047, "d": 2.102}, "isotropic_a_MHz": {"HSE06": -75.1, "DD-PBE0": -50.8, "r²SCAN": -37.0, "PBEsol": -34.9, "PBEsol on the mesh": -35.6}, "core's_part_of_a_in_HSE06_MHz": -272, "axial_b_MHz": {"HSE06": -21.6, "DD-PBE0": -26.7, "r²SCAN": -22.7, "PBEsol": -30.3, "PBEsol on the mesh": -16.8}, "principal_values_in_HSE06_MHz": [-118, -53.5, -53.5], "axis_of_b_in_HSE06": "0.58 0.58 0.58", "quadrupole_coupling_eQVzz/h_MHz": {"HSE06": 31.0, "DD-PBE0": 31.7, "r²SCAN": 36.0, "PBEsol": 31.3, "PBEsol on the mesh": 19.9}, "η_in_HSE06": 0.0, "notes_on_the_results": {"caution": ["Between the one k-point and the mesh, PBEsol differs by over a third in this shell's quadrupole coupling, so every method is rough there."]}}, {"nucleus": "⁷³Ge", "count": 1, "caution": "Some of these results are doubtful; see the notes after them.", "place_Å": "1.39 1.39 1.35", "from_the_nearest_atom_with_the_most_spin_Å": 2.39, "neighbours": "1 Co at 2.39 Å and 3 Ge at 2.44 to 2.46 Å", "spin_on_each_atom": {"HSE06": -0.136, "DD-PBE0": -0.056, "r²SCAN": -0.083, "PBEsol": -0.018, "PBEsol on the mesh": 0.001}, "spin_in_its_sphere_in_HSE06": {"s": -0.009, "p": -0.101, "d": 0.003}, "isotropic_a_MHz": {"HSE06": 9.93, "DD-PBE0": 4.19, "r²SCAN": 5.45, "PBEsol": 3.13, "PBEsol on the mesh": -4.11}, "axial_b_MHz": {"HSE06": 4.72, "DD-PBE0": 2.15, "r²SCAN": 2.97, "PBEsol": 0.94, "PBEsol on the mesh": 0.49}, "principal_values_in_HSE06_MHz": [19.4, 5.21, 5.21], "axis_of_b_in_HSE06": "0.58 0.58 0.58", "notes_on_the_results": {"caution": ["Between the one k-point and the mesh, PBEsol differs by over a third in this shell's largest hyperfine coupling, so every method is rough there."]}}, {"nucleus": "⁷³Ge", "count": 3, "place_Å": "-1.36 1.41 -1.31", "from_the_nearest_atom_with_the_most_spin_Å": 2.36, "neighbours": "1 Co at 2.36 Å and 3 Ge at 2.43 to 2.47 Å", "spin_on_each_atom": {"HSE06": -0.004, "DD-PBE0": 0.035, "r²SCAN": 0.024, "PBEsol": 0.054, "PBEsol on the mesh": 0.046}, "spin_in_its_sphere_in_HSE06": {"s": 0.004, "p": -0.027, "d": 0.002}, "isotropic_a_MHz": {"HSE06": -10.6, "DD-PBE0": -16.2, "r²SCAN": -14.9, "PBEsol": -17.1, "PBEsol on the mesh": -15.0}, "axial_b_MHz": {"HSE06": 0.75, "DD-PBE0": -0.37, "r²SCAN": -0.12, "PBEsol": -0.88, "PBEsol on the mesh": -0.69}, "principal_values_in_HSE06_MHz": [-11.4, -11.3, -9.09], "axis_of_b_in_HSE06": "0.65 -0.40 0.65"}, {"nucleus": "⁷³Ge", "count": 6, "place_Å": "-0.03 2.83 -2.81", "from_the_nearest_atom_with_the_most_spin_Å": 3.98, "neighbours": "4 Ge at 2.44 to 2.46 Å", "spin_on_each_atom": {"HSE06": 0.013, "DD-PBE0": 0.02, "r²SCAN": 0.018, "PBEsol": 0.024, "PBEsol on the mesh": 0.02}, "spin_in_its_sphere_in_HSE06": {"s": 0.003, "p": 0.003, "d": 0.001}, "isotropic_a_MHz": {"HSE06": -6.22, "DD-PBE0": -7.31, "r²SCAN": -7.14, "PBEsol": -7.9, "PBEsol on the mesh": -6.59}, "axial_b_MHz": {"HSE06": -0.35, "DD-PBE0": -0.46, "r²SCAN": -0.47, "PBEsol": -0.5, "PBEsol on the mesh": -0.43}, "principal_values_in_HSE06_MHz": [-6.91, -5.96, -5.78], "axis_of_b_in_HSE06": "0.68 0.47 -0.56"}, {"nucleus": "⁷³Ge", "count": 3, "place_Å": "0.00 2.80 2.81", "from_the_nearest_atom_with_the_most_spin_Å": 3.97, "neighbours": "4 Ge at 2.45 to 2.47 Å", "spin_on_each_atom": {"HSE06": -0.006, "DD-PBE0": 0.003, "r²SCAN": 0.002, "PBEsol": 0.008, "PBEsol on the mesh": 0.01}, "spin_in_its_sphere_in_HSE06": {"s": 0.003, "p": -0.005, "d": -0.001}, "isotropic_a_MHz": {"HSE06": -4.56, "DD-PBE0": -4.51, "r²SCAN": -4.1, "PBEsol": -4.54, "PBEsol on the mesh": -4.99}, "axial_b_MHz": {"HSE06": 0.47, "DD-PBE0": 0.28, "r²SCAN": 0.34, "PBEsol": 0.22, "PBEsol on the mesh": 0.2}, "principal_values_in_HSE06_MHz": [-5.31, -4.76, -3.61], "axis_of_b_in_HSE06": "0.14 0.70 0.70"}, {"nucleus": "⁷³Ge", "count": 6, "place_Å": "-1.41 -4.25 4.26", "from_the_nearest_atom_with_the_most_spin_Å": 6.18, "neighbours": "4 Ge at 2.44 to 2.45 Å", "spin_on_each_atom": {"HSE06": 0.009, "DD-PBE0": 0.015, "r²SCAN": 0.014, "PBEsol": 0.018, "PBEsol on the mesh": 0.015}, "spin_in_its_sphere_in_HSE06": {"s": 0.003, "p": 0.003}, "isotropic_a_MHz": {"HSE06": -4.22, "DD-PBE0": -5.79, "r²SCAN": -5.59, "PBEsol": -6.9, "PBEsol on the mesh": -5.72}, "axial_b_MHz": {"HSE06": -0.2, "DD-PBE0": -0.34, "r²SCAN": -0.33, "PBEsol": -0.41, "PBEsol on the mesh": -0.35}, "principal_values_in_HSE06_MHz": [-4.62, -4.03, -4.0], "axis_of_b_in_HSE06": "0.67 0.41 -0.62"}, {"nucleus": "⁷³Ge", "count": 3, "place_Å": "1.41 -4.23 -4.22", "from_the_nearest_atom_with_the_most_spin_Å": 6.14, "neighbours": "4 Ge at 2.45 to 2.46 Å", "spin_on_each_atom": {"HSE06": -0.001, "DD-PBE0": 0.004, "r²SCAN": 0.003, "PBEsol": 0.006, "PBEsol on the mesh": 0.009}, "spin_in_its_sphere_in_HSE06": {"s": 0.001, "p": -0.002}, "isotropic_a_MHz": {"HSE06": -2.87, "DD-PBE0": -3.38, "r²SCAN": -3.18, "PBEsol": -3.47, "PBEsol on the mesh": -4.77}, "axial_b_MHz": {"HSE06": 0.2, "DD-PBE0": 0.13, "r²SCAN": 0.16, "PBEsol": 0.11, "PBEsol on the mesh": 0.12}, "principal_values_in_HSE06_MHz": [-3.16, -2.97, -2.47], "axis_of_b_in_HSE06": "0.13 0.70 0.70"}, {"nucleus": "⁷³Ge", "count": 3, "place_Å": "-2.82 -2.82 0.05", "from_the_nearest_atom_with_the_most_spin_Å": 3.99, "neighbours": "4 Ge at 2.44 to 2.46 Å", "spin_on_each_atom": {"HSE06": -0.013, "DD-PBE0": -0.004, "r²SCAN": -0.007, "PBEsol": 0.001, "PBEsol on the mesh": 0.006}, "spin_in_its_sphere_in_HSE06": {"p": -0.011}, "isotropic_a_MHz": {"HSE06": -2.28, "DD-PBE0": -1.85, "r²SCAN": -1.52, "PBEsol": -0.97, "PBEsol on the mesh": -3.77}, "axial_b_MHz": {"HSE06": 0.54, "DD-PBE0": 0.23, "r²SCAN": 0.33, "PBEsol": 0.09, "PBEsol on the mesh": -0.06}, "principal_values_in_HSE06_MHz": [-2.83, -2.82, -1.21], "axis_of_b_in_HSE06": "0.63 0.63 0.45"}], "agreement_between_methods": {"about": "Each is against HSE06. The overlap is 1 − Σ|s − s′|/Σ(|s| + |s′|) over all atoms, and is 1 where their spins are the same. The counts and the mean are over the shells above that have a principal value of 5 MHz or more in HSE06, and the mean is of the changes' sizes, in the principal value whose axis lies nearest to that of HSE06's largest.", "DD-PBE0": {"overlap_of_the_atoms'_spins": 0.78, "shells_with_the_same_sign_of_a": "5 of 5", "same_strongest_shell": true, "mean_change_in_the_largest_principal_value_percent": 26}, "r²SCAN": {"overlap_of_the_atoms'_spins": 0.86, "shells_with_the_same_sign_of_a": "5 of 5", "same_strongest_shell": true, "mean_change_in_the_largest_principal_value_percent": 26}, "PBEsol": {"overlap_of_the_atoms'_spins": 0.64, "shells_with_the_same_sign_of_a": "5 of 5", "same_strongest_shell": true, "mean_change_in_the_largest_principal_value_percent": 34}}, "host_crystal": {"space_group": "Fd-3m", "primitive_cell_Å": ["0.0000 2.8289 -2.8289", "-2.8285 -2.8288 0.0000", "0.0000 2.8289 2.8289"], "supercell_matrix": [[3, 6, 3], [3, 0, 3], [3, 0, -3]], "nearest_image_Å": 17}, "run_times": ["a rough start in PBEsol or PBEsol+U, an HSE06 relaxation, and the couplings in HSE06 and then in the three other methods, and in PBEsol on a mesh, in VASP (216 atoms): 28,130 s on 32 vCPUs (Intel Xeon)."]}